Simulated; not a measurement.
{"formula": "EuCuP", "space_group": "P6_3/mmc", "property": "band gap", "method": {"name": "HSE06, without phonons or spin–orbit coupling", "program": "dft", "known_error": "In our tests HSE06 and r²SCAN disagreed on which magnets are half-metals, as on Co₂MnSi and Co₂FeSi, and we have no test of one spin's gap against measurement."}, "notes": ["The run keeps the crystal's symmetry, so it could miss a gap that needs orbitals or charges to order.", "HSE06 exaggerates a metal's splitting of the spins, and can make a half-metal of one that really has no such gap, or no moments.", "The remaining notes are on the crystal's structure and ground state.", "r²SCAN puts Eu's filled 4f levels too high, which narrows the gap of a compound of divalent Eu or closes it, and its volume can be 5% too small.", "r²SCAN can choose the wrong magnetic order in a metal."], "values": {"band_gap_eV": 0.0, "gap_of_one_spin_eV": 0.45}, "structure": {"cell": {"a": 4.032, "c": 8.267}, "sites": [["Eu", "2a", 0, 0, 0], ["Cu", "2c", "1/3", "2/3", 0.25], ["P", "2d", "1/3", "2/3", 0.75]], "relaxed_in": "r²SCAN", "starting_structure": "a calculated one from the Materials Project"}, "ground_state": {"method": "r²SCAN", "program": "dft", "energy_above_hull_meV_per_atom": 0, "band_gap_eV": 0.0, "magnetic_order": "ferromagnetic"}, "notes_on_the_results": {"notes": ["It is a half-metal in HSE06: the minority spin has a gap of 0.45 eV, with the Fermi level about 0.1 eV above the gap's lower edge.", "In r²SCAN it isn't a half-metal."]}, "run_times": {"this_property": ["HSE06 single point with band energies, 2 runs (6 atoms, 196 k-points, bands at 6 k-points, spin-polarised): 2.5 to 2.7 min each on 16 vCPUs (AMD EPYC).", "PBEsol+U single point, 2 runs (6 atoms, 32 k-points, spin-polarised): 5 s each on 4 vCPUs (AMD EPYC).", "PBEsol+U search for the lowest filling of the orbitals (6 atoms, 32 k-points, spin-polarised, light settings): 7 s on 4 vCPUs (AMD EPYC).", "Together these used 84 vCPU-minutes."]}}